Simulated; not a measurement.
{"formula": "Sr2NiIr3Ga4", "space_group": "P-4m2", "property": "orbital make-up of the electronic states", "method": {"name": "r²SCAN, with Löwdin's projections of the states", "program": "our DFT code", "known_error": "In our tests on 61 crystals, our DFT code and VASP agreed within 0.05 eV on a centre and 1 point on a share nine times in ten, but another choice of orbitals often changes a share by 10 to 60% of itself, and typically moves a centre by 0.1 eV, or by 0.3 for an early metal's d and 0.7 for a metal's p."}, "notes": ["Our DFT code projects the states on free atoms' orbitals, made orthogonal by Löwdin's method, and our own script averages over energy, so counts and shares are approximate.", "A shell's centre is the mean energy of the middle 80% of its filled states, over all its element's atoms, and its marks are the means around their 10% and 90% points. Its count includes its share of the bonds, so a formally empty shell has one too.", "Energies are from the Fermi level, and states are counted down to −12 eV, or −17 for Ga 4s and Ga 4p. A shell may have gaps between its marks, so its centre is a mean and needn't be a level. Weight in a distant band can pull a mark far out, and the centre too.", "Densities of states are of both spins, and are converged to about 5%, except beside narrow peaks and in dips. Those at the Fermi level are averaged over about 0.1 eV, so beside a steep edge they take in its tail.", "The rest of the states lies in shells that aren't named, such as most elements' outer s, or in no orbital, as between the atoms. Most metals' empty p shells aren't projected on, so their neighbours' counts and shares take in part of that weight.", "The empty d shell of Sr is projected on for the shares, and not for the counts.", "The d shell of Sr is wide enough to take in part of the neighbours' states, so its weight at the Fermi level can be too high.", "These states are calculated without spin–orbit coupling, which would split Ir 5d."], "values": {"filled_shells": {"Ni 3d": {"electrons_per_atom": 8.9, "centre_eV": -1.67, "lower_mark_eV": -2.8, "upper_mark_eV": -1.1}, "Ir 5d": {"electrons_per_atom": 8.3, "centre_eV": -2.48, "lower_mark_eV": -4.3, "upper_mark_eV": -1.2}, "Ga 4s": {"electrons_per_atom": 1.3, "centre_eV": -6.87, "lower_mark_eV": -8.8, "upper_mark_eV": -2.6}, "Ga 4p": {"electrons_per_atom": 2.2, "centre_eV": -3.23, "lower_mark_eV": -6.2, "upper_mark_eV": -0.8}}, "states_at_the_fermi_level_per_eV_per_atom": 0.38, "mean_states_per_eV_per_atom_in_ranges_from_the_fermi_level": {"−1.5 to 0 eV": 0.64, "−0.3 to 0 eV": 0.39, "0 to 0.3 eV": 0.38, "0 to 1.5 eV": 0.49}, "shares_at_the_fermi_level_percent": {"Ga 4p": 32, "Ir 5d": 31, "Sr 4d": 13, "Ni 3d": 9, "Ga 4s": 6, "the rest": 9}, "states_at_the_fermi_level_per_eV_per_atom_of_its_element": {"Sr 4d": 0.25, "Ni 3d": 0.35, "Ir 5d": 0.39, "Ga 4s": 0.059, "Ga 4p": 0.3}}, "structure": {"cell": {"a": 4.255, "c": 10.319}, "sites": [["Sr", "2g", 0, 0.5, 0.2449], ["Ni", "1a", 0, 0, 0], ["Ir", "1b", 0.5, 0.5, 0], ["Ir", "2g", 0, 0.5, 0.6315], ["Ga", "1c", 0.5, 0.5, 0.5], ["Ga", "1d", 0, 0, 0.5], ["Ga", "2g", 0, 0.5, 0.8786]], "relaxed_in": "r²SCAN", "starting_structure": "a calculated one from the Alexandria database"}, "ground_state": {"method": "r²SCAN", "program": "our DFT code", "energy_above_hull_meV_per_atom": 39, "magnetic_order": "none"}, "notes_on_the_results": {"notes": ["Within 1.5 eV of the Fermi level the density of states, per eV and atom and averaged over about 0.1 eV, is highest (1.60) at the lower end of that range. Within 1.5 eV of the Fermi level it is lowest (0.31) at −0.60 eV."]}, "run_times": {"this_property": ["Our DFT code, r²SCAN single point with density of states, 2 runs (10 atoms, 256 k-points, 1,792-point k-mesh for the density of states): 37 to 41 s each on 16 vCPUs (AMD EPYC).", "Of these, the runs added for the analysis of the shells (methods run: r²SCAN) used 11 vCPU-minutes.", "Of these, the runs added for the analysis of the Fermi level (methods run: r²SCAN) used 9.9 vCPU-minutes.", "A calculation may also rest on runs that weren't added for it."]}}